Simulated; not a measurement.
{"formula": "CdIn2O4", "space_group": "Fd-3m", "property": "relaxed structure and ground state", "method": {"name": "PBEsol", "program": "VASP 6.6.1", "in_general": "The crystal is relaxed with density functional theory in VASP, a plane-wave PAW code, using PBEsol, a GGA functional, with spin. DFT starts from a learned potential's guess (PET-MAD or PET-OMat) where that lies near the starting structure, and from the starting structure too where the guess goes far. A few collinear magnetic orders are tried wherever a moment survives, and the relaxation keeps the starting symmetry unless such an order lowers it. All this is at 0 K, for perfectly ordered crystals, without zero-point energy, spin–orbit coupling, a Hubbard U or long-range dispersion forces. VASP gives the energies, forces and stresses, and our own optimiser moves the atoms and the cell, with the stress corrected for the finite cutoff.", "caveats": ["It is calculated as a normal spinel, with all the Cd on the tetrahedral sites. Real samples can be partly inverted."]}, "structure": {"origin_choice": 2, "cell": {"a": 9.188}, "sites": [["Cd", "8a", 0.125, 0.125, 0.125], ["In", "16d", 0.5, 0.5, 0.5], ["O", "32e", 0.2627, 0.2627, 0.2627]], "relaxed_in": "PBEsol", "starting_structure": "a measured one from the Crystallography Open Database", "before_relaxation": {"space_group": "Fd-3m", "origin_choice": 2, "cell": {"a": 9.166}, "sites": [["Cd", "8a", 0.125, 0.125, 0.125], ["In", "16d", 0.5, 0.5, 0.5], ["O", "32e", 0.26, 0.26, 0.26]]}}, "values": {"volume_Å3_per_atom": 13.85, "density_g_per_cm3": 6.96, "formation_energy_eV_per_atom": -1.514, "band_gap_eV": 0.98, "least_direct_gap_eV": 1.03, "magnetic_order": "none"}, "measured": ["Measured at an unlisted temperature: a = 9.166 Å (Zeitschrift für Kristallographie 140, 410, 1974; COD 8104161). The relaxed volume is 0.7% larger. In the measured cell, the relaxed fractional coordinates put every atom within 0.05 Å of its measured place."], "notes_on_the_results": {"notes": ["Relaxed CdIn₂O₄: space group Fd-3m, 14 atoms in the primitive cell, 13.85 Å³ per atom, 6.96 g/cm³", "Neighbours: Cd has 4 O at 2.19 Å [CdO₄ tetrahedron]. In has 6 O at 2.19 Å [InO₆ octahedron, angles 84 to 96°]. O has 3 In at 2.19 Å and 1 Cd at 2.19 Å. The shortest In–In distance is 3.25 Å, Cd–In 3.81 Å and Cd–Cd 3.98 Å.", "Formation energy: −1.514 eV per atom, from hcp Cd (space group P6_3/mmc), tetragonal In (space group I4/mmm) and O₂ molecules.", "Magnetism: no moments survive from a start with parallel spins.", "Band gap (PBEsol): 0.98 eV, indirect, from L to Γ. The least direct gap is 1.03 eV, at Γ."]}, "run_times": {"this_calculation": ["VASP, PBEsol single point, 3 runs (14 atoms): from 24 s (3×3×3 k-mesh, spin-polarised, light settings) to 61 s (128 k-points) on 16 vCPUs, summing to 2.0 min.", "The learned potential PET-OMat, finite-difference Hessian to precondition DFT's relaxation (14 atoms): 13 s on 4 vCPUs (AMD EPYC).", "VASP, PBEsol relaxation (14 atoms, 4×4×4 k-mesh, 3 steps): 75 s on 16 vCPUs (Intel Xeon).", "VASP, PBEsol single point with band energies (14 atoms, 5×5×5 k-mesh, bands at 67 k-points): 3.2 min on 16 vCPUs (AMD EPYC).", "Together these used 1.7 vCPU-hours."]}}